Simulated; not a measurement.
{"material": "amorphous SiO₂/largely crystalline HfO₂ with an oxide layer of 50% Cs and 50% Te", "family": "dipole layers between amorphous silica and largely crystalline hafnia", "design": {"dopant": "Te", "codopant": "Cs", "share": 50}, "added_cations_1e14_per_cm2": {"Cs": 3.63, "Te": 3.63}, "method": "Learned potentials made this structure. NEP89 quenched the two films, and PET-MAD relaxed them, and then, with every mass set to 25 u, melted the middle of the stack at 5000 K, held it at 3200 K for 4.5 ps, cooled it to 1400 K in 9 ps and then to 100 K, and relaxed it. r²SCAN at 500 eV (PAW, Γ point, dipole correction) then relaxed it for up to 12 steps, towards 0.12 eV/Å. Atoms tagged 0 stayed where the potentials put them, and those tagged 2 moved as one body. The undoped stacks' and crystalline oxides' values were calculated beforehand in the DFT code, with the same PAW files. A threshold shift is the vacuum step of a blank, which is the same stack with a layer of HfO₂, less this stack's.", "check_against_measurements": "This method missed its check: for six elements, differences between mean shifts were 0.32 V off, where 0.25 was allowed and predicting no change gives 0.44. That supports a large change's direction, and not its size. The other quantities are unchecked. No measured shift was compared for Cs. No measured shift was compared for Te.", "limits": "There is no silicon channel, gate metal or fixed charge, and the layer was put at the interface by hand. The potentials have no explicit long-range electrostatics. PET-MAD's energies favour large dipoles more than r²SCAN's do, so it probably exaggerates differences between layers. The slab's free faces can set its gap. The melt's height is fixed by an assumed volume for each oxide, which the added thickness mostly repeats.", "note": "This is one small glass. Its step scatters from glass to glass by 0.6 to 1.2 V, depending on the layer, so only the mean of many is a prediction. A state's shares are as the DFT code divides it among the atoms, and another division would give other shares.", "zero_of_the_shifts": "The blank only adds HfO₂ to HfO₂, which should shift nothing, yet its vacuum step lies 0.26 ± 0.05 V from that of the stack with no layer, for an unknown cause. So the zero of these shifts is unsure by about that much, and those from the blank were mostly more negative than the measured ones.", "threshold_shift_of_all_cells_V": {"mean": -1.445, "standard_error": 0.093, "cells": 127, "mean_from_the_stack_with_no_layer": -1.183}, "r2SCAN": {"vacuum_step_hafnia_less_silica_eV": -0.419, "slab_gap_eV": 3.038, "highest_filled_state_shares": {"Si": 0.05, "O": 0.93, "Hf": 0.0, "Cs": 0.02, "Te": 0.0}, "lowest_empty_state_shares": {"Si": 0.0, "O": 0.42, "Hf": 0.06, "Cs": 0.01, "Te": 0.51}, "threshold_shift_V": -0.822, "largest_force_left_eV_per_angstrom": 0.116, "dopants": {"Cs": {"effective_coordination_number": 5.51, "oxygen_bond_angstrom": 3.063, "share_of_its_oxygens_on_Si": 0.32, "share_of_its_oxygens_on_Hf": 0.63}, "Te": {"effective_coordination_number": 3.16, "oxygen_bond_angstrom": 1.902, "share_of_its_oxygens_on_Si": 0.15, "share_of_its_oxygens_on_Hf": 0.77}}, "Si_O_Si_bridges": 46, "oxygens_on_one_Si": 4, "O_O_bonds": 0}, "structure_from_the_learned_potentials": {"cell_angstrom": [10.5, 10.5, 30.0], "elements": "Si Si O O O O Si Si O Si Si Si O O Si O O O O O Si Si Si O Si Si O O Si Si O Si O O O O O Si Si O O O O O O O O O O O Si O Si O O O Si O O O Si O O O O O O O O Si Si O O O O O Hf Hf Hf O O O Hf O O O O O Hf O Hf O Hf O O O O Hf O O Hf O Hf Hf Hf O O Hf Hf O Hf O O O O O Hf O O O O O Hf Hf Hf O Hf O Hf O O O O O O Hf O O O O O Hf O Hf Cs Te O O O O Te O O Te O Cs O O Cs Te Cs O", "tags": "111011101000100000101010100111110001000011100110010010100101111001100101112111111212122221212121122212221112112222121112212121122211112222221121111111111111111111", "positions_angstrom": [[1.957, 0.126, 12.103], [8.14, 1.01, 9.069], [1.768, 5.686, 9.419], [2.651, 1.291, 7.106], [0.87, 7.486, 19.054], [8.256, 9.689, 12.169], [4.087, 8.386, 12.256], [8.625, 1.405, 5.997], [7.819, 7.082, 12.533], [2.862, 2.906, 7.037], [1.826, 6.92, 8.39], [10.411, 3.842, 5.947], [3.785, 7.153, 13.144], [6.499, 3.457, 7.27], [7.624, 4.631, 7.314], [4.256, 3.054, 6.115], [7.015, 5.874, 6.49], [8.949, 10.359, 5.574], [5.735, 8.814, 12.234], [7.37, 8.236, 5.448], [9.38, 0.328, 11.833], [3.783, 0.12, 7.144], [2.724, 4.452, 9.837], [3.461, 9.398, 6.113], [7.254, 8.441, 11.766], [7.291, 8.768, 8.655], [8.755, 1.414, 7.64], [6.734, 2.496, 13.054], [8.2, 3.063, 12.614], [7.383, 3.805, 9.966], [9.168, 1.742, 12.694], [4.937, 4.551, 11.703], [2.096, 7.242, 5.244], [6.136, 8.044, 7.765], [7.091, 1.838, 5.511], [1.679, 3.965, 13.626], [9.135, 4.276, 6.86], [0.604, 6.722, 5.731], [6.324, 7.329, 6.301], [3.176, 3.6, 8.495], [2.238, 1.572, 12.721], [0.345, 10.276, 12.32], [7.293, 2.278, 9.505], [7.843, 4.937, 8.878], [9.776, 2.42, 5.365], [7.398, 8.138, 10.158], [1.608, 8.353, 9.12], [1.421, 3.504, 6.53], [3.222, 7.095, 7.566], [8.452, 3.763, 11.175], [3.409, 7.758, 6.088], [8.639, 8.682, 7.696], [7.321, 5.766, 13.374], [4.869, 7.239, 5.579], [3.718, 8.35, 10.657], [10.0, 7.893, 5.466], [8.78, 8.806, 6.047], [2.149, 0.022, 10.506], [7.026, 10.352, 8.903], [5.931, 4.009, 10.567], [2.427, 3.187, 12.505], [4.1, 3.414, 12.528], [1.997, 3.49, 10.925], [5.224, 0.85, 6.919], [3.758, 9.966, 8.605], [8.364, 4.445, 13.507], [3.861, 5.251, 10.707], [0.204, 5.249, 5.11], [0.657, 6.54, 7.348], [2.819, 9.285, 9.704], [5.748, 2.313, 6.398], [9.243, 0.647, 10.234], [6.07, 0.885, 19.165], [6.257, 2.522, 21.185], [7.927, 2.548, 24.884], [0.771, 1.223, 19.036], [7.579, 6.051, 19.578], [4.931, 4.304, 20.746], [4.839, 7.718, 20.708], [5.041, 2.172, 15.565], [0.623, 9.565, 21.176], [2.677, 6.052, 24.878], [10.338, 7.706, 20.739], [10.368, 2.551, 24.827], [1.046, 2.575, 21.226], [7.929, 6.046, 24.879], [2.67, 9.552, 24.882], [10.322, 7.803, 22.87], [9.073, 7.8, 24.457], [2.341, 2.795, 17.215], [6.486, 9.548, 23.357], [1.094, 4.352, 19.263], [9.074, 0.797, 24.459], [1.077, 6.055, 21.21], [7.599, 4.294, 23.068], [3.739, 4.191, 18.879], [3.464, 1.03, 19.155], [3.82, 0.799, 24.457], [5.072, 0.798, 22.872], [7.602, 0.795, 23.071], [2.172, 2.588, 19.435], [5.073, 7.797, 22.87], [3.82, 7.801, 24.454], [3.823, 4.3, 24.459], [10.266, 0.914, 20.708], [6.198, 9.576, 21.204], [3.581, 7.712, 18.917], [1.237, 6.053, 23.351], [7.282, 9.496, 19.392], [6.235, 6.04, 21.248], [6.487, 6.047, 23.356], [7.6, 7.799, 23.069], [5.072, 4.298, 22.874], [10.324, 0.799, 22.871], [8.713, 8.131, 19.658], [10.369, 6.052, 24.824], [2.23, 6.094, 19.288], [6.199, 7.675, 19.293], [2.484, 5.726, 17.178], [2.35, 7.803, 23.063], [2.352, 0.802, 23.066], [3.716, 5.985, 20.764], [6.486, 2.545, 23.357], [7.588, 2.598, 19.444], [1.234, 9.552, 23.352], [9.038, 2.631, 20.912], [4.829, 0.932, 20.761], [10.364, 9.552, 24.827], [1.237, 2.551, 23.354], [2.675, 2.552, 24.883], [6.546, 0.194, 14.934], [7.276, 9.71, 17.418], [9.033, 6.016, 20.985], [6.351, 4.327, 19.324], [5.111, 9.548, 24.825], [9.074, 4.296, 24.455], [5.117, 2.548, 24.831], [5.119, 6.052, 24.83], [7.922, 9.548, 24.89], [2.351, 4.301, 23.068], [3.701, 2.67, 20.94], [10.151, 4.323, 20.7], [10.323, 4.297, 22.869], [6.165, 0.755, 17.005], [9.97, 8.663, 16.797], [8.309, 5.184, 16.307], [7.206, 6.161, 14.94], [3.771, 9.56, 20.508], [8.805, 4.331, 19.069], [8.58, 0.489, 19.752], [3.532, 4.19, 16.942], [5.904, 5.333, 12.74], [4.437, 9.954, 17.391], [3.036, 9.648, 18.642], [7.754, 6.462, 17.549], [4.863, 7.571, 15.852], [9.923, 5.859, 15.808], [7.464, 2.176, 17.456], [0.09, 2.474, 15.546], [5.437, 1.332, 13.939], [0.858, 6.558, 12.973], [3.068, 9.646, 12.792]]}, "structure_after_r2SCAN": {"cell_angstrom": [10.5, 10.5, 30.0], "elements": "Si Si O O O O Si Si O Si Si Si O O Si O O O O O Si Si Si O Si Si O O Si Si O Si O O O O O Si Si O O O O O O O O O O O Si O Si O O O Si O O O Si O O O O O O O O Si Si O O O O O Hf Hf Hf O O O Hf O O O O O Hf O Hf O Hf O O O O Hf O O Hf O Hf Hf Hf O O Hf Hf O Hf O O O O O Hf O O O O O Hf Hf Hf O Hf O Hf O O O O O O Hf O O O O O Hf O Hf Cs Te O O O O Te O O Te O Cs O O Cs Te Cs O", "tags": "111011101000100000101010100111110001000011100110010010100101111001100101112111111212122221212121122212221112112222121112212121122211112222221121111111111111111111", "positions_angstrom": [[1.951, 0.19, 12.104], [8.136, 1.019, 9.078], [1.749, 5.682, 9.398], [2.651, 1.291, 7.106], [0.958, 8.441, 18.782], [8.277, 9.704, 12.177], [4.11, 8.47, 12.295], [8.625, 1.405, 5.997], [7.786, 7.102, 12.513], [2.862, 2.906, 7.037], [1.826, 6.92, 8.39], [10.411, 3.842, 5.947], [3.853, 7.264, 13.229], [6.499, 3.457, 7.27], [7.624, 4.631, 7.314], [4.256, 3.054, 6.115], [7.015, 5.874, 6.49], [8.949, 10.359, 5.574], [5.751, 8.902, 12.213], [7.37, 8.236, 5.448], [9.369, 0.373, 11.845], [3.783, 0.12, 7.144], [2.713, 4.463, 9.82], [3.461, 9.398, 6.113], [7.259, 8.471, 11.762], [7.291, 8.768, 8.655], [8.755, 1.414, 7.64], [6.678, 2.571, 12.716], [8.198, 3.131, 12.567], [7.394, 3.825, 9.972], [9.14, 1.79, 12.692], [4.935, 4.597, 11.656], [2.096, 7.242, 5.244], [6.136, 8.044, 7.765], [7.091, 1.838, 5.511], [1.658, 4.096, 13.544], [9.135, 4.276, 6.86], [0.604, 6.722, 5.731], [6.324, 7.329, 6.301], [3.176, 3.6, 8.495], [2.208, 1.646, 12.713], [0.342, 10.341, 12.336], [7.298, 2.29, 9.525], [7.843, 4.937, 8.878], [9.776, 2.42, 5.365], [7.407, 8.15, 10.155], [1.622, 8.354, 9.126], [1.421, 3.504, 6.53], [3.222, 7.095, 7.566], [8.502, 3.833, 11.142], [3.409, 7.758, 6.088], [8.639, 8.682, 7.696], [7.264, 5.81, 13.39], [4.869, 7.239, 5.579], [3.704, 8.389, 10.7], [10.0, 7.893, 5.466], [8.78, 8.806, 6.047], [2.138, 0.05, 10.506], [7.026, 10.352, 8.903], [5.926, 4.08, 10.507], [2.389, 3.255, 12.463], [4.073, 3.454, 12.458], [1.979, 3.491, 10.878], [5.224, 0.85, 6.919], [3.758, 9.966, 8.605], [8.288, 4.473, 13.519], [3.838, 5.286, 10.678], [0.204, 5.249, 5.11], [0.657, 6.54, 7.348], [2.816, 9.305, 9.722], [5.748, 2.313, 6.398], [9.245, 0.666, 10.236], [6.144, 1.807, 18.94], [6.332, 3.474, 20.936], [8.004, 3.526, 24.635], [0.837, 2.22, 18.774], [7.672, 7.02, 19.346], [5.022, 5.266, 20.49], [4.929, 8.679, 20.459], [5.163, 2.782, 15.277], [0.717, 10.536, 20.914], [2.754, 7.031, 24.629], [10.446, 8.673, 20.48], [10.446, 3.529, 24.578], [1.143, 3.547, 20.97], [8.006, 7.025, 24.63], [2.747, 10.53, 24.633], [10.4, 8.782, 22.621], [9.15, 8.778, 24.208], [2.386, 3.776, 16.956], [6.564, 10.526, 23.108], [1.197, 5.325, 19.019], [9.151, 1.775, 24.21], [1.176, 7.038, 20.952], [7.677, 5.273, 22.818], [3.844, 5.158, 18.575], [3.535, 1.975, 18.899], [3.898, 1.777, 24.208], [5.15, 1.776, 22.623], [7.679, 1.774, 22.822], [2.266, 3.558, 19.167], [5.15, 8.775, 22.621], [3.898, 8.779, 24.205], [3.9, 5.278, 24.21], [10.371, 1.887, 20.467], [6.268, 10.528, 20.962], [3.67, 8.674, 18.677], [1.314, 7.031, 23.102], [7.404, 10.439, 19.193], [6.32, 7.015, 20.995], [6.564, 7.025, 23.107], [7.678, 8.777, 22.82], [5.15, 5.276, 22.625], [10.401, 1.777, 22.622], [8.811, 9.057, 19.407], [10.447, 7.03, 24.575], [2.326, 7.06, 19.028], [6.292, 8.63, 19.037], [2.582, 6.707, 16.9], [2.428, 8.781, 22.814], [2.429, 1.78, 22.817], [3.809, 6.937, 20.503], [6.563, 3.523, 23.108], [7.675, 3.515, 19.241], [1.311, 10.531, 23.103], [9.129, 3.602, 20.688], [4.892, 1.887, 20.517], [10.442, 10.531, 24.578], [1.315, 3.529, 23.105], [2.753, 3.53, 24.634], [6.599, 0.703, 14.843], [7.434, 10.631, 17.238], [9.136, 6.97, 20.732], [6.46, 5.278, 19.086], [5.189, 10.526, 24.576], [9.151, 5.274, 24.206], [5.195, 3.526, 24.582], [5.196, 7.03, 24.581], [7.999, 10.526, 24.641], [2.429, 5.279, 22.818], [3.786, 3.646, 20.67], [10.254, 5.285, 20.458], [10.401, 5.275, 22.62], [6.256, 1.627, 16.808], [9.963, 9.303, 16.377], [8.475, 5.763, 16.323], [7.109, 6.268, 14.922], [3.84, 10.517, 20.263], [8.918, 5.262, 18.817], [8.664, 1.455, 19.566], [3.575, 5.152, 16.652], [5.867, 5.369, 12.714], [4.531, 10.859, 17.171], [3.12, 10.593, 18.394], [7.868, 7.254, 17.287], [5.336, 8.416, 15.82], [9.93, 6.506, 15.525], [7.557, 3.065, 17.252], [0.091, 2.792, 15.621], [5.379, 1.653, 13.805], [0.915, 6.743, 12.981], [3.077, 9.734, 12.797]]}, "run_times": ["melt and quench of 2 cells with the learned potential PET-MAD, 64 runs (162 atoms): 2,031 to 5,428 s each on 4 vCPUs (AMD EPYC, Intel Xeon).", "r²SCAN relaxation, 127 runs (162 atoms): 138 to 1,164 s each on 16 vCPUs (AMD EPYC, Intel Xeon).", "HSE06 single point, 4 runs (162 atoms): 661 to 1,314 s each on 16 vCPUs (AMD EPYC, Intel Xeon)."]}